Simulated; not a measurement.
{"subject": "A step of wet etching: the Ti–O bond of Ti(OH)₃–OTi(OH)₃, attacked in water by HF, with 3 further water molecules", "context": "The cluster is a free molecule that stands for one site of TiO₂, with no lattice to hold it. A metal starts with at most four neighbours here, fewer than it has in many solids, and so may react far more easily than its film. Its levels include its uptake of water, which is taken to be fast, so they aren't like for like with a nonmetal's. It can take up only the case's own few waters, which it shares with any second metal, so it may still have too few. The etchant is met in dilute HF. Clusters and etchants are crossed systematically, so this needn't be a workable etch, and one step's rate isn't a film's etch rate.", "cluster_smiles": "[OH][Ti]([OH])([OH])[O:2][Ti:1]([OH])([OH])[OH]", "etchant_smiles": "[FH:3]", "numbered_atoms": "1 is the centre, 2 leaves it, and 3 or an atom like it attacks. Protons on N, O, S and halogens are free to move, so the names are of the starting forms.", "total_charge": 0, "method": {"search": "A learned potential (OrbMol-v2), with a correction for the solvent that we fitted to DFT, searched at random for the complexes, intermediates and saddles, with protons passing directly or by way of the other molecules. It kept only paths on which the named etchant breaks the named bond, though a water may bind the centre too, and which leave the cluster's other bonds whole. So an attack by another of the molecules, on another bond or on a capping group may be faster. It also left out structures with a further bridge to a metal, which can be much lower. Most of that search ran on a quicker network that we taught to copy the potential, which then refined the lowest. A second search tried more of the waters on each metal, and other ways of sharing them and their protons, at the minima and saddles of the likelier paths, and a third did so again at those that then seemed to decide the barrier. DFT converged those that seemed clearly lower, and ωB97M-V chose among them. B3LYP-D4 binds each of a metal's ligands about 10 kJ/mol more weakly than ωB97M-V. That, and its liking for H₃O⁺, were then allowed for in choosing those forms, the paths and the side wells. All structures are closed shells, so no path by way of radicals, or of the solid's own electrons and holes, was searched.", "structures_and_vibrations": "B3LYP-D4 in PySCF, in a C-PCM continuum of water with SMD's radii (but at least 2 Å for metals), then converged the lowest candidates, followed each saddle downhill to both its ends by relaxations in short steps, and gave the vibrations, by differences of its forces. Its basis is def2-SVP on H to F, and def2-TZVP on heavier atoms without the main groups' f functions, with diffuse functions on N, chalcogens and halogens. Every structure, vibration and energy here is from DFT or beyond. ", "energies": "Final energies are single points by PySCF, in the def2-TZVPD basis with density fitting, in SMD's continuum of water at 25 °C, with SMD18's radii for Br and I and at least 2 Å for each metal. Elements past Kr have def2's scalar-relativistic core potentials, and there is no other relativity, no spin–orbit coupling and no counterpoise correction. The second continuum is C-PCM, with 1.2 times the van der Waals radii (1.32 Å for H, and at least 2.4 Å for metals) and no surface tensions. The values in a vacuum are on the same structures. There most ions with two or more negative charges don't bind their last electrons, which only the basis holds in. CCSD(T) is a composite estimate of its basis limit in a vacuum, with ωB97M-V's solvation energy added: Hartree–Fock in quadruple zeta, MP2's correlation extrapolated from triple and quadruple zeta (both by PySCF), and Psi4's DLPNO-CCSD(T) less its local MP2 in triple zeta, with its normal cut-offs, but for a tight one on pairs and looser ones on triples. The bases are jun-cc-pV(n+d)Z for H, B to F and Al to Cl, cc-pwCVnZ for the d block, and aug-cc-pwCVnZ less its highest diffuse shell for the heavier p block, with core potentials from Cu on. The d block's outer cores and the heavier p block's d shells are correlated, and other cores are frozen. On 14 small reactions of ours, the local approximation was 0.014 eV (0.6% of their mean size) from canonical CCSD(T) on average, and at most 0.04 eV (3%), and bound every complex a little too weakly.", "charges_and_bond_orders": "Charges, Wiberg's bond orders (both in intrinsic atomic orbitals) and frontier levels are ωB97M-V's in SMD. Atoms are numbered by their lines in that point's own structure, and angles are in degrees.", "free_energies": "A free energy adds to each method's energy the zero-point and thermal terms of a rigid rotor and harmonic oscillator, with Grimme's free-rotor entropy for soft modes, at 1 mol/L. Each state is the lowest arrangement that was found for it, with no symmetry number or entropy of conformers, so values are for one bond. Changes of conformer and of hydrogen bonds, the moves of protons away from an intermediate's centre or within the reactants' and products' complexes, and a metal's uptake of water are all taken to be fast.", "barriers_and_rates": "The barrier is the largest rise in free energy along the path, from the separate reactants, their complex, or any intermediate that is reached before that rise's top. B3LYP-D4, with estimated thermal terms, judges which minima off the path are so reached. But where such a minimum seemed deep enough to raise the barrier, and its way in lay within about 30 kJ/mol of that top, ωB97M-V at 25 °C settles it for all methods. Every method's barrier is along the path that is lowest by ωB97M-V, which needn't be its own lowest. Rates are Eyring's, with no tunnelling or recrossing. The continuum is that of pure water at 25 °C at every temperature, which is a rough stand-in for a hot or concentrated bath, and its own entropy is counted in the energy. Bringing molecules together costs a gas's entropy here, so a barrier from the separate reactants probably grows too fast with temperature, by roughly 15 kJ/mol in 100 K, and these rates give no reliable activation energy."}, "known_errors": "These calculations missed their check against measurements, in every method. On 31 measured rates of molecules in water, ωB97M-V's barriers are 13 kJ/mol (17%) off on average, which is over a hundredfold in rate. It orders 49 of 53 clearly different pairs of molecules' rates rightly, but its differences are about as far off as the measured ones are large. Against 19 etch rates of Si, Ge and their compounds, each taken as one site's barrier, it's 27 kJ/mol (30%) off, and orders only 16 of 21 clear pairs rightly, so it doesn't predict selectivities. Its 22 activation energies are 30 kJ/mol (51%) too low on average. No molecule tested an oxidation, fluoride's attack on Si, or any bond of Si or Ge but Si–O, and nothing tested HfO₂, ZrO₂, a low-k film or any III–V compound but AlN. For metals, ωB97M-V's barriers are 15 kJ/mol (29%) too low on average for eight exchanges on dissolved Al and Ga. Against nine etch rates of metals' oxides they are 44 (54%) too low, and order only 8 of 14 clear pairs rightly. In our own tests, three new searches in place of the one, with an earlier and less thorough way of following them up, moved 102 barriers by 4 kJ/mol (6%) on average, 13 of them by over 10, and by at most 26. Converging and vibrating the structures again in a triple-zeta basis on every atom moved 21 smaller cases' barriers by 1.2 kJ/mol (1.4%) on average, and by at most 4. The forces leave out the grid's response. Adding it, on a finer grid, moved 34 structures' free energies by 0.3 kJ/mol on average (0.4% of a typical barrier), and by at most 3.", "separate_reactants": {"about": "The zero of every level is the cluster alone at 1 mol/L, and the etchant together with its waters at 1 mol/L, each in the continuum. Its metal has taken up no more water there, so the other levels include any that it then binds.", "cluster": {"centre": "Ti6", "centre's_charge": 1.53, "centre's_neighbours": [{"atoms": "Ti6–O5", "group": "O(Ti), which leaves", "length_ang": 1.803, "bond_order": 0.99, "charge": -0.75, "hydrogen_bonds_accepted": 0}, {"atoms": "Ti6–O7", "group": "OH", "length_ang": 1.813, "bond_order": 0.99, "charge": -0.79, "hydrogen_bonds_accepted": 0, "angle_from_the_leaving_atom": 113}, {"atoms": "Ti6–O8", "group": "OH", "length_ang": 1.843, "bond_order": 0.87, "charge": -0.8, "hydrogen_bonds_accepted": 1, "angle_from_the_leaving_atom": 102}, {"atoms": "Ti6–O9", "group": "OH", "length_ang": 1.822, "bond_order": 0.96, "charge": -0.8, "hydrogen_bonds_accepted": 0, "angle_from_the_leaving_atom": 112}], "highest_filled_eV": -11.124, "lowest_empty_eV": 0.459}, "etchant_with_its_waters": {"molecules": "HF + 3 H₂O", "highest_filled_eV": -11.694}}, "mechanism": "binding first: the metal takes a new group, beside its waters or in place of one, and the bond breaks afterwards", "lowest_path_found": [{"point": "the reactants' complex", "molecules": "Ti₂H₁₁O₉⁺ + F⁻ + H₂O", "free_energy_at_25_C_kJ_per_mol": {"ωB97M-V": -7.7, "PBE0-D3(BJ)": 1.1, "r²SCAN-D4": -12.4, "LC-ωPBE-D3(BJ)": -2.9, "ωB97M-V in C-PCM": -10.2}, "energy_without_thermal_terms_by_ωB97M-V_kJ_per_mol": -87.3, "centre": "Ti6", "centre's_charge": 1.48, "centre's_neighbours": [{"atoms": "Ti6–O5", "group": "O(Ti), which leaves", "length_ang": 1.826, "bond_order": 0.94, "charge": -0.71, "hydrogen_bonds_accepted": 0}, {"atoms": "Ti6–O1", "group": "OH₂", "length_ang": 2.188, "bond_order": 0.29, "charge": -0.74, "hydrogen_bonds_accepted": 0, "angle_from_the_leaving_atom": 87}, {"atoms": "Ti6–O7", "group": "OH₂", "length_ang": 2.139, "bond_order": 0.34, "charge": -0.74, "hydrogen_bonds_accepted": 0, "angle_from_the_leaving_atom": 94}, {"atoms": "Ti6–O8", "group": "OH", "length_ang": 1.822, "bond_order": 1.03, "charge": -0.75, "hydrogen_bonds_accepted": 0, "angle_from_the_leaving_atom": 103}, {"atoms": "Ti6–O9", "group": "OH₂", "length_ang": 2.226, "bond_order": 0.25, "charge": -0.71, "hydrogen_bonds_accepted": 0, "angle_from_the_leaving_atom": 164}, {"atoms": "Ti6–O11", "group": "OH", "length_ang": 1.83, "bond_order": 1.0, "charge": -0.78, "hydrogen_bonds_accepted": 0, "angle_from_the_leaving_atom": 100}]}, {"point": "saddle 1", "what": "Between the two ends of its descents, Ti6–F10 forms and H25 moves from F10 to O13.", "unstable_mode_per_cm": "98i", "that_mode_mostly_changes": ["Ti6–F10"], "free_energy_at_25_C_kJ_per_mol": {"ωB97M-V": 6.5, "PBE0-D3(BJ)": 16.6, "r²SCAN-D4": 0.2, "LC-ωPBE-D3(BJ)": 12.5, "ωB97M-V in C-PCM": -2.9}, "energy_without_thermal_terms_by_ωB97M-V_kJ_per_mol": -61.6, "centre": "Ti6", "centre's_charge": 1.51, "centre's_neighbours": [{"atoms": "Ti6–O5", "group": "O(Ti), which leaves", "length_ang": 1.771, "bond_order": 1.1, "charge": -0.74, "hydrogen_bonds_accepted": 0}, {"atoms": "Ti6–O7", "group": "OH", "length_ang": 1.833, "bond_order": 0.94, "charge": -0.81, "hydrogen_bonds_accepted": 0, "angle_from_the_leaving_atom": 116}, {"atoms": "Ti6–O8", "group": "OH", "length_ang": 1.854, "bond_order": 0.83, "charge": -0.81, "hydrogen_bonds_accepted": 1, "angle_from_the_leaving_atom": 107}, {"atoms": "Ti6–O9", "group": "OH", "length_ang": 1.851, "bond_order": 0.88, "charge": -0.78, "hydrogen_bonds_accepted": 1, "angle_from_the_leaving_atom": 104}, {"atoms": "Ti6–F10", "group": "FH", "length_ang": 2.821, "bond_order": 0.06, "charge": -0.62, "hydrogen_bonds_accepted": 0, "angle_from_the_leaving_atom": 77}], "other_changing_bonds": [{"atoms": "F10–H25", "length_ang": 1.092, "bond_order": 0.45}, {"atoms": "O13–H25", "length_ang": 1.262, "bond_order": 0.37}]}, {"point": "intermediate 1", "what": "an intermediate with the bond whole, and a new group other than water on the metal", "molecules": "Ti₂H₁₁O₉F + H₂O", "free_energy_at_25_C_kJ_per_mol": {"ωB97M-V": -42.9, "PBE0-D3(BJ)": -26.0, "r²SCAN-D4": -44.5, "LC-ωPBE-D3(BJ)": -33.4, "ωB97M-V in C-PCM": -54.4}, "energy_without_thermal_terms_by_ωB97M-V_kJ_per_mol": -122.3, "centre": "Ti6", "centre's_charge": 1.52, "centre's_neighbours": [{"atoms": "Ti6–O5", "group": "O(Ti), which leaves", "length_ang": 1.868, "bond_order": 0.83, "charge": -0.75, "hydrogen_bonds_accepted": 0}, {"atoms": "Ti6–O7", "group": "OH", "length_ang": 1.837, "bond_order": 0.97, "charge": -0.78, "hydrogen_bonds_accepted": 0, "angle_from_the_leaving_atom": 98}, {"atoms": "Ti6–O8", "group": "OH", "length_ang": 1.887, "bond_order": 0.79, "charge": -0.8, "hydrogen_bonds_accepted": 1, "angle_from_the_leaving_atom": 94}, {"atoms": "Ti6–O9", "group": "OH₂", "length_ang": 2.155, "bond_order": 0.32, "charge": -0.72, "hydrogen_bonds_accepted": 0, "angle_from_the_leaving_atom": 86}, {"atoms": "Ti6–F10", "group": "F", "length_ang": 1.866, "bond_order": 0.66, "charge": -0.57, "hydrogen_bonds_accepted": 0, "angle_from_the_leaving_atom": 163}, {"atoms": "Ti6–O11", "group": "OH₂", "length_ang": 2.3, "bond_order": 0.22, "charge": -0.74, "hydrogen_bonds_accepted": 0, "angle_from_the_leaving_atom": 85}]}, {"point": "saddle 2", "what": "Between the two ends of its descents, Ti6–O5 breaks.", "unstable_mode_per_cm": "65i", "that_mode_mostly_changes": ["O5–Ti6"], "free_energy_at_25_C_kJ_per_mol": {"ωB97M-V": 1.6, "PBE0-D3(BJ)": 27.2, "r²SCAN-D4": 10.1, "LC-ωPBE-D3(BJ)": 3.9, "ωB97M-V in C-PCM": 0.2}, "energy_without_thermal_terms_by_ωB97M-V_kJ_per_mol": -82.7, "centre": "Ti6", "centre's_charge": 1.42, "centre's_neighbours": [{"atoms": "Ti6–O5", "group": "O(Ti), which leaves", "length_ang": 2.835, "bond_order": 0.07, "charge": -0.7, "hydrogen_bonds_accepted": 1}, {"atoms": "Ti6–O7", "group": "OH", "length_ang": 1.909, "bond_order": 0.72, "charge": -0.82, "hydrogen_bonds_accepted": 1, "angle_from_the_leaving_atom": 87}, {"atoms": "Ti6–O9", "group": "O", "length_ang": 1.648, "bond_order": 1.9, "charge": -0.71, "hydrogen_bonds_accepted": 0, "angle_from_the_leaving_atom": 164}, {"atoms": "Ti6–F10", "group": "F", "length_ang": 1.87, "bond_order": 0.63, "charge": -0.6, "hydrogen_bonds_accepted": 0, "angle_from_the_leaving_atom": 79}, {"atoms": "Ti6–O11", "group": "OH₂", "length_ang": 2.123, "bond_order": 0.34, "charge": -0.74, "hydrogen_bonds_accepted": 0, "angle_from_the_leaving_atom": 77}, {"atoms": "Ti6–O13", "group": "OH₂", "length_ang": 2.175, "bond_order": 0.29, "charge": -0.73, "hydrogen_bonds_accepted": 0, "angle_from_the_leaving_atom": 61}]}, {"point": "the products' complex", "molecules": "TiH₇O₅F + TiH₆O₅", "free_energy_at_25_C_kJ_per_mol": {"ωB97M-V": -4.6, "PBE0-D3(BJ)": 14.6, "r²SCAN-D4": -1.7, "LC-ωPBE-D3(BJ)": 0.3, "ωB97M-V in C-PCM": -5.3}, "energy_without_thermal_terms_by_ωB97M-V_kJ_per_mol": -82.5, "centre": "Ti6", "centre's_charge": 1.44, "centre's_neighbours": [{"atoms": "Ti6–O5", "group": "OH₂(Ti), which leaves", "length_ang": 3.846, "bond_order": 0, "charge": -0.74, "hydrogen_bonds_accepted": 0}, {"atoms": "Ti6–O7", "group": "O", "length_ang": 1.667, "bond_order": 1.76, "charge": -0.69, "hydrogen_bonds_accepted": 1}, {"atoms": "Ti6–O8", "group": "OH₂", "length_ang": 2.123, "bond_order": 0.34, "charge": -0.73, "hydrogen_bonds_accepted": 0}, {"atoms": "Ti6–O9", "group": "OH", "length_ang": 1.899, "bond_order": 0.76, "charge": -0.81, "hydrogen_bonds_accepted": 1}, {"atoms": "Ti6–F10", "group": "F", "length_ang": 1.863, "bond_order": 0.66, "charge": -0.58, "hydrogen_bonds_accepted": 0}, {"atoms": "Ti6–O11", "group": "OH₂", "length_ang": 2.472, "bond_order": 0.14, "charge": -0.75, "hydrogen_bonds_accepted": 0}, {"atoms": "Ti6–O12", "group": "OH₂", "length_ang": 2.211, "bond_order": 0.27, "charge": -0.71, "hydrogen_bonds_accepted": 0}]}], "barrier": {"at_25_C_kJ_per_mol": {"ωB97M-V": 44.5, "PBE0-D3(BJ)": 53.2, "r²SCAN-D4": 54.6, "LC-ωPBE-D3(BJ)": 37.3, "ωB97M-V in C-PCM": 54.6}, "range_over_the_methods_kJ_per_mol": 17.3, "that_range_as_percent_of_ωB97M-V's_barrier": 39, "by_ωB97M-V_it_runs": "from intermediate 1 to saddle 2", "its_parts_by_ωB97M-V_kJ_per_mol": {"energy_in_a_vacuum": 117.1, "the_continuum": -77.5, "zero_point_energy": 3.9, "thermal_enthalpy": -1.2, "minus_T_times_entropy": 2.2}, "the_same_rise_by_the_structures'_B3LYP-D4_kJ_per_mol": 43.6}, "rates": [{"celsius": 25, "barrier_by_ωB97M-V_kJ_per_mol": 44.5, "log10_of_the_rate_per_second_with_1_mol_per_L_of_etchant": {"ωB97M-V": 5.0, "PBE0-D3(BJ)": 3.5, "r²SCAN-D4": 3.2, "LC-ωPBE-D3(BJ)": 6.3, "ωB97M-V in C-PCM": 3.2}}, {"celsius": 80, "barrier_by_ωB97M-V_kJ_per_mol": 44.9, "log10_of_the_rate_per_second_with_1_mol_per_L_of_etchant": {"ωB97M-V": 6.2, "PBE0-D3(BJ)": 4.9, "r²SCAN-D4": 4.7, "LC-ωPBE-D3(BJ)": 7.3, "ωB97M-V in C-PCM": 4.7}}], "ways_into_side_wells": [{"from": "intermediate 1", "to": "an intermediate with the bond whole, and a new group other than water on the metal", "point": "saddle 3", "what": "Between the two ends of its descents, H20 moves from O1 to O12, H24 moves from O12 to O13 and H25 moves from O13 to O5.", "unstable_mode_per_cm": "494i", "that_mode_mostly_changes": ["O12–H24", "O13–H24"], "free_energy_at_25_C_kJ_per_mol": {"ωB97M-V": 10.2, "PBE0-D3(BJ)": 13.3, "r²SCAN-D4": -3.4, "LC-ωPBE-D3(BJ)": 10.0, "ωB97M-V in C-PCM": 13.2}, "energy_without_thermal_terms_by_ωB97M-V_kJ_per_mol": -65.9, "centre": "Ti6", "centre's_charge": 1.51, "centre's_neighbours": [{"atoms": "Ti6–O5", "group": "O(Ti), which leaves", "length_ang": 1.879, "bond_order": 0.79, "charge": -0.82, "hydrogen_bonds_accepted": 1}, {"atoms": "Ti6–O7", "group": "OH₂", "length_ang": 2.263, "bond_order": 0.24, "charge": -0.74, "hydrogen_bonds_accepted": 0, "angle_from_the_leaving_atom": 86}, {"atoms": "Ti6–O8", "group": "OH", "length_ang": 1.837, "bond_order": 0.98, "charge": -0.78, "hydrogen_bonds_accepted": 0, "angle_from_the_leaving_atom": 98}, {"atoms": "Ti6–O9", "group": "OH", "length_ang": 1.856, "bond_order": 0.91, "charge": -0.81, "hydrogen_bonds_accepted": 0, "angle_from_the_leaving_atom": 99}, {"atoms": "Ti6–F10", "group": "F", "length_ang": 1.875, "bond_order": 0.64, "charge": -0.58, "hydrogen_bonds_accepted": 0, "angle_from_the_leaving_atom": 158}, {"atoms": "Ti6–O11", "group": "OH₂", "length_ang": 2.228, "bond_order": 0.27, "charge": -0.73, "hydrogen_bonds_accepted": 0, "angle_from_the_leaving_atom": 83}], "other_changing_bonds": [{"atoms": "O1–H20", "length_ang": 1.536, "bond_order": 0.19}, {"atoms": "O5–H25", "length_ang": 1.546, "bond_order": 0.16}, {"atoms": "O12–H20", "length_ang": 1.027, "bond_order": 0.65}, {"atoms": "O12–H24", "length_ang": 1.257, "bond_order": 0.38}, {"atoms": "O13–H24", "length_ang": 1.165, "bond_order": 0.46}, {"atoms": "O13–H25", "length_ang": 1.027, "bond_order": 0.66}]}], "net_reaction": {"about": "That bond's reaction with the neutral reagent, between separate molecules in the continuum with no explicit water, each at 1 mol/L but for water, which is pure. Against eight measured equilibria, ωB97M-V's net reactions are 28 kJ/mol (109%) too favourable for the four in which HF replaces a borate's OH, and 6 (47%) off on average for the rest. Against the NBS tables (Wagman et al., J. Phys. Chem. Ref. Data 11, Suppl. 2, 1982), ωB97M-V in SMD hydrates a lone HF 14 kJ/mol (43%) too weakly, and a water 4 kJ/mol (16%) too strongly, which by itself makes the side with HF too high.", "smiles": "F + [OH][Ti]([OH])([OH])[O][Ti]([OH])([OH])[OH] >> [OH][Ti]([OH])([OH])[F] + [OH][Ti]([OH])([OH])[OH]", "free_energy_at_25_C_kJ_per_mol": {"ωB97M-V": -37.7, "PBE0-D3(BJ)": -33.2, "r²SCAN-D4": -36.6, "LC-ωPBE-D3(BJ)": -39.4, "CCSD(T)": -19.1, "ωB97M-V in C-PCM": -35.1}, "energy_without_thermal_terms_by_ωB97M-V_kJ_per_mol": -18.0}, "other_saddles_or_held_points": {"about": "These are the structures' own B3LYP-D4 energies, with no thermal terms, above the reactants' complex. None is on the paths above.", "list": [{"between": ["the products' complex", "an intermediate with the bond whole, and a new group other than water on the metal"], "is_a_saddle": true, "energy_kJ_per_mol": 6.5, "changing_bonds_ang": ["O–Ti 2.97"]}, {"between": ["the reactants' complex", "an intermediate with the bond whole, and a new group other than water on the metal"], "is_a_saddle": true, "energy_kJ_per_mol": 28.4, "changing_bonds_ang": ["Ti–F 2.72"]}]}, "starts_in_the_search": 10456, "series": ["M(OH)₃–OM(OH)₃, in which what changes is the element M", "Ti(OH)₃–OTi(OH)₃ with each etchant"], "structures_ang": {"the separate cluster": ["O -1.790 0.089 1.139", "Ti -1.067 1.429 0.166", "O -0.587 2.858 1.194", "O -2.197 2.038 -1.131", "O 0.405 0.627 -0.563", "Ti 1.207 -0.985 -0.468", "O 2.856 -0.917 0.282", "O 0.030 -1.947 0.574", "O 1.415 -1.752 -2.107", "H -1.312 -0.775 1.121", "H -0.229 2.789 2.094", "H -2.827 1.477 -1.610", "H 3.134 -0.312 0.989", "H 0.258 -2.747 1.076", "H 0.703 -1.872 -2.757"], "the reactants' complex": ["O -0.148 1.550 -1.816", "Ti -1.344 -1.927 -0.507", "O -3.017 -2.512 -0.971", "O 1.221 -1.329 2.154", "O -1.401 -0.183 -0.057", "Ti -0.462 1.332 0.338", "O 1.443 0.389 0.099", "O -1.751 2.620 0.316", "O 0.945 3.058 0.291", "F 1.466 -0.340 -2.360", "O -0.226 1.095 2.138", "O -0.728 -2.839 0.999", "O -0.210 -2.164 -1.865", "H 0.475 0.851 -2.187", "H 0.560 -1.984 1.815", "H 1.559 -0.332 0.768", "H 1.591 0.006 -0.814", "H -1.663 3.574 0.172", "H 0.747 3.776 0.914", "H 0.257 0.296 2.437", "H 1.865 2.799 0.464", "H 0.213 2.409 -2.085", "H -3.197 -3.046 -1.761", "H -0.563 -3.795 0.986", "H 0.486 -1.471 -2.122", "H 1.881 -1.831 2.655"], "saddle 1": ["O -1.735 -0.471 0.319", "Ti -0.103 -1.211 -1.106", "O 1.148 -1.701 -2.350", "O -0.760 0.486 -2.214", "O 0.974 0.030 -0.163", "Ti 1.214 0.982 1.311", "O 2.737 0.611 2.260", "O -0.383 0.936 2.253", "O 1.399 2.713 0.685", "F 1.198 -1.668 2.280", "O -0.347 2.968 -1.415", "O -1.537 -2.142 -1.811", "O 0.303 -2.540 0.287", "H -1.380 0.003 1.111", "H -0.612 1.423 -1.879", "H -1.662 0.448 -2.569", "H 2.831 -0.334 2.476", "H 0.276 2.961 -0.647", "H 1.466 3.461 1.302", "H -1.164 3.363 -1.074", "H -2.296 -1.182 0.663", "H -0.450 0.595 3.158", "H 0.920 -2.292 -3.085", "H -2.478 -2.075 -1.592", "H 0.774 -2.107 1.374", "H -0.332 -3.257 0.427"], "intermediate 1": ["O -0.921 0.498 2.536", "Ti 0.538 0.848 1.435", "O -0.226 2.278 0.476", "O 1.760 1.104 2.815", "O 0.519 -0.650 0.441", "Ti 0.436 -1.262 -1.322", "O 1.124 -2.941 -1.034", "O 1.977 -0.312 -1.852", "O -1.577 -1.875 -0.856", "F -0.125 -1.609 -3.067", "O -0.704 0.690 -1.745", "O 2.321 1.380 0.157", "O -2.887 -0.679 1.095", "H -1.181 1.079 3.269", "H -1.079 2.619 0.788", "H 2.688 1.264 2.585", "H 1.470 -3.186 -0.161", "H 2.057 0.004 -2.765", "H -2.072 -1.419 -0.107", "H -2.182 -1.898 -1.613", "H -0.430 1.108 -2.576", "H -0.573 1.376 -1.044", "H 2.371 2.310 -0.112", "H 2.280 0.842 -0.685", "H -3.364 -1.318 1.646", "H -2.221 -0.255 1.695"], "saddle 2": ["O -1.155 -1.365 -0.626", "Ti 0.791 -0.968 0.245", "O 2.454 -1.473 0.971", "O 1.316 0.028 -1.309", "O 0.264 0.316 1.177", "Ti -1.477 2.316 0.173", "O -2.347 0.926 -0.804", "O -0.024 -2.653 1.445", "O -2.138 3.757 -0.279", "F -2.294 1.929 1.810", "O 0.060 2.256 -1.291", "O 1.153 -2.915 -1.259", "O 0.242 2.899 1.370", "H -1.667 -0.502 -0.770", "H 2.792 -0.989 1.739", "H 1.562 -0.428 -2.127", "H -2.832 1.130 -1.617", "H -0.985 -2.642 1.582", "H 0.710 2.974 -1.252", "H -1.134 -1.834 -1.474", "H 0.030 3.290 2.234", "H 0.588 1.385 -1.366", "H 1.138 -3.750 -0.766", "H 0.549 1.969 1.548", "H 2.029 -2.888 -1.675", "H 0.376 -2.767 2.322"], "the products' complex": ["O -1.067 1.033 -3.768", "Ti 0.362 0.490 -2.724", "O 1.524 0.313 -4.162", "O 0.555 1.887 -1.608", "O 2.077 -0.394 -1.591", "Ti 0.426 0.122 1.844", "O 1.833 -0.248 1.031", "O -0.788 -1.110 0.613", "O -0.061 1.720 0.941", "F 0.984 0.841 3.469", "O -1.851 0.276 2.792", "O 0.287 -1.719 3.062", "O -0.515 -1.026 -1.986", "H -1.940 -0.172 3.648", "H 2.475 0.208 -4.005", "H 0.313 1.857 -0.631", "H 0.006 -1.615 3.986", "H -1.737 -1.007 0.784", "H -1.796 1.562 -3.411", "H -0.878 2.178 1.192", "H 2.261 -1.322 -1.803", "H -2.148 1.185 2.955", "H -0.255 -2.436 2.695", "H 1.996 -0.352 -0.592", "H -0.662 -1.071 -0.390", "H -1.401 -1.200 -2.342"], "saddle 3": ["O 0.424 -0.919 -2.670", "Ti -0.133 0.315 -1.654", "O 0.776 1.952 -1.848", "O -1.976 0.671 -1.812", "O 0.089 -0.149 0.140", "Ti -0.257 0.693 1.784", "O 0.352 2.610 0.746", "O -0.864 -0.786 2.689", "O 1.471 0.704 2.461", "F -1.007 1.930 2.976", "O -2.234 1.103 0.844", "O 1.339 -3.153 -1.834", "O 0.971 -2.542 0.475", "H 0.600 2.526 -0.212", "H 1.602 2.071 -2.339", "H -2.597 0.120 -2.312", "H -0.297 3.328 0.795", "H -0.736 -1.673 2.316", "H -2.313 0.982 -0.139", "H 0.970 -2.297 -2.265", "H 1.807 -2.505 0.970", "H -2.619 1.968 1.055", "H 0.752 -3.879 -2.101", "H 1.176 -2.902 -0.613", "H 0.635 -1.576 0.382", "H 2.069 1.408 2.166"]}, "run_times": ["search by a learned potential (OrbMol-v2) plus a model of solvation (26 atoms): 726 s on 32 vCPUs (AMD EPYC).", "convergence of saddles, with the descents to their ends, by B3LYP-D4 in C-PCM water, in PySCF, 12 runs (26 atoms): 305 to 3,589 s each on 16 vCPUs (AMD EPYC, Intel Xeon).", "relaxation of the lowest candidates by B3LYP-D4 in C-PCM water, in PySCF, 10 runs (26 atoms): 75 to 741 s each on 16 vCPUs (AMD EPYC, Intel Xeon).", "search by a learned potential (OrbMol-v2) plus a model of solvation, 5 runs (11 to 26 atoms): 125 to 1,385 s each on 16 vCPUs (AMD EPYC).", "vibrations by B3LYP-D4 in C-PCM water, in PySCF, 8 runs (26 atoms): 647 to 1,391 s each on 32 vCPUs (AMD EPYC, Intel Xeon).", "def2-TZVPD single points in PySCF, in four functionals in SMD water, and in ωB97M-V also in C-PCM and a vacuum, 19 runs (26 atoms): 654 to 1,371 s each on 8 vCPUs (AMD EPYC, Intel Xeon).", "relaxation of the lowest candidates by B3LYP-D4 in C-PCM water, in PySCF (15 atoms): 377 s on 8 vCPUs (Intel Xeon).", "vibrations by B3LYP-D4 in C-PCM water, in PySCF (15 atoms): 313 s on 16 vCPUs (AMD EPYC).", "relaxation of the lowest candidates by B3LYP-D4 in C-PCM water, in PySCF, 8 runs (2 to 11 atoms): 12 to 163 s each on 4 vCPUs (AMD EPYC, Intel Xeon).", "vibrations by B3LYP-D4 in C-PCM water, in PySCF, 5 runs (2 to 11 atoms): 7 to 149 s each on 4 vCPUs (AMD EPYC, Intel Xeon).", "def2-TZVPD single points in PySCF, in four functionals in SMD water, and in ωB97M-V also in C-PCM and a vacuum, 6 runs (2 to 15 atoms): 11 to 500 s each on 4 vCPUs (AMD EPYC, Intel Xeon).", "search by a learned potential (OrbMol-v2) plus a model of solvation, 3 runs (2 to 9 atoms): 11 to 205 s each on 4 vCPUs (AMD EPYC, Intel Xeon)."]}